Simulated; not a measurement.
{"formula": "ZnAlON", "space_group": "Pmc2_1", "property": "point defect", "of": {"defect": "Al on Zn's site"}, "method": {"name": "r²SCAN supercell at one k-point, searched from several starting structures in PBEsol, corrected for its size, and set against HSE06's band edges", "program": "VASP 6.6.1, with our DFT code for the band edges and the permittivity, and pydefect 0.10.1 for the correction"}, "notes": ["Charges from +1 to −1 were calculated, in a supercell of 64 atoms whose images lie 9.8 Å apart. There, at one mean-value k-point, away from Γ, VASP relaxed eleven defect structures with PBEsol, and then, with r²SCAN, the best at each charge that the defect held. A relaxation stops, often at its first step in the second functional, once it is predicted to gain under 4 meV more in the first or 8 meV in the second, and that gain is counted. One that runs out of steps may have up to 50 meV left. The size correction (after Kumagai and Oba) uses a static permittivity of 8.4 to 10.0 by axis.", "The remaining notes are on the crystal's structure and ground state.", "The gap of an oxide of Zn, Cd, In or tetravalent Sn in r²SCAN is often half the real one."], "caution": "Some of these results are doubtful; see the notes after them.", "values": {"host_band_gap_eV": 3.44, "stable_charges": [1, 0], "transition_levels": [{"charges": "+1/0", "above_valence_band_eV": 3.4, "below_conduction_band_eV": 0.05, "kind": "shallow donor"}], "formation_energy_with_fermi_level_at_valence_band_top_eV": {"+1": -1.58, "0": 1.82}, "formation_energy_with_fermi_level_in_mid_gap_eV": 0.14, "growth_for_these_energies": {"chemical_potentials_from_elements_at_0_K_eV": {"Al": -3.1, "Zn": 0.0}, "in_equilibrium_with": ["elemental Zn", "solid AlN from the Materials Project", "solid ZnAl₂O₄ from the Materials Project"]}}, "structure": {"cell": {"a": 3.146, "b": 5.514, "c": 5.084}, "sites": [["Zn", "2a", 0, 0.1504, 0], ["Al", "2b", 0.5, 0.3352, 0.4872], ["O", "2b", 0.5, 0.3609, 0.8456], ["N", "2a", 0, 0.1899, 0.3849]], "relaxed_in": "r²SCAN", "starting_structure": "a calculated one from the Open Quantum Materials Database"}, "ground_state": {"method": "r²SCAN", "program": "our DFT code", "energy_above_hull_meV_per_atom": 0, "magnetic_order": "none"}, "notes_on_the_results": {"notes": ["Aligned by the mean electrostatic potential, HSE06's valence-band top lies 0.74 eV below r²SCAN's, and its conduction-band bottom 0.20 eV above r²SCAN's, whose gap is 2.50 eV with the supercell's settings. Unless it is said below, a deep level stays put while those edges move, so its depth changes by that edge's shift.", "The level (+1/0) is shallow: no deeper state of its electron was found by a search that began in PBEsol, and a hydrogen-like model with a calculated band mass of 0.28 free-electron masses binds it by roughly 0.047 eV.", "At a charge of +1, it has 2 O at 1.88 Å and 2 N at 1.88 Å, where Zn had 2 N at 1.97 Å and 2 O at 2.11 Å.", "By these energies the crystal can't form from N₂ and O₂ at 1000 K and 1 bar (−1.03 eV for N and −1.10 eV for O), so the growth that needs the least of those gases is taken, whether or not it is the best.", "At a charge of −1 the extra electrons spread widely from each of the search's usual starting structures that settled in PBEsol, whose conduction band lies too low. So four distorted starting structures were relaxed again at a k-point where that band lies 0.81 eV higher. The lowest structure that kept those electrons localised was relaxed in r²SCAN at the usual k-point, and kept them there too.", "With the Fermi level at the valence-band top, the formation energy is 7.33 eV at a charge of −1. By these runs that charge is never stable, and in a larger cell the defect may not keep it.", "With the Fermi level less than 1.58 eV above the valence-band top its energy is below zero, so it would form until it had pushed the Fermi level back.", "Only the nearest neighbours are listed, so longer bonds may be left out. HSE06 often makes so wide a gap too narrow, by a few tenths of an eV or, in the widest, by over 2 eV, so levels may lie further from one edge or both than is given, and one just inside the true gap may be missed. The edges' error also passes into the formation energies of charged states, and of those with a shallow or localised carrier."], "on_the_method": {"known_error": "This sort of defect wasn't checked systematically, but donors' levels deeper than 0.1 eV were 0.4 eV from measured ones on average, and anion vacancies' 0.6 eV; formation energies were 0.5 eV off for Schottky and Frenkel pairs, nearly all in halides, and a like calculation of neutral oxygen vacancies was 0.8 eV off."}}, "run_times": {"this_property": ["Our DFT code, r²SCAN single point (8 atoms, 108 k-points): 6 s on 4 vCPUs (AMD EPYC).", "Our DFT code, HSE06 single point with band energies (8 atoms, 108 k-points, bands at 4 k-points): 34 s on 16 vCPUs (AMD EPYC).", "Our DFT code, r²SCAN single point with band energies (8 atoms, 250 k-points, bands at 4 k-points): 9 s on 4 vCPUs (AMD EPYC).", "Our DFT code, r²SCAN DFPT Γ-point phonons, permittivity and Born charges with their ground state (8 atoms, 168 k-points, further k-points of its own for the field's response): 18 s on 16 vCPUs (AMD EPYC).", "pydefect, finite-size charge corrections, 11 runs: 2 to 3 s each on 4 vCPUs, summing to 24 s.", "Its runs, timed or not, include those on the perfect crystal, and any on an element, but not those behind its hull of competing phases."]}}